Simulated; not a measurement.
{"formula": "Fe2Ni3Rh4", "space_group": "C2/m", "property": "magnetocrystalline anisotropy and orbital moments", "method": {"name": "r²SCAN with spin–orbit coupling, in the projected form, by second variation, summed by tetrahedra", "program": "dft", "known_error": "On 20 ferromagnetic metals in our tests, given their measured structures and orders, it had the measured easy direction for 16 and the anisotropy constant within a factor of two for 10, but another order can reverse its sign. r²SCAN has no unique form for spins that can tilt. On 60 random magnets with small cells, in the DFT code but with smearing, older PAW data and coarser k-meshes, the spin–orbit part in its multicollinear form, which we trust less, differed from the projected form's by a median of 21%, and had the other sign for 6. In the projected form, second variation came within 10% of self-consistent runs for 56 of the 58 of those that had both."}, "notes": ["The anisotropy field is 2K/M, the magnetic hardness is √(K/μ₀M²), and the bound on the energy product is for a coercivity as large as that field.", "The anisotropy is for 0 K, and includes the dipolar energy. We haven't tested the orbital moments against measurements.", "An element's sites are numbered as they come in the structure.", "The remaining notes are on the crystal's structure and ground state.", "r²SCAN puts the magnetic metals Cr, Fe and Co too low in energy beside many of their compounds, so one that has been made can seem unstable, most of all where that element is among its competing phases.", "r²SCAN can give a metal moments that are too large, or that the real one lacks, and can choose the wrong order."], "caution": "The crystal's structure or ground state is in some doubt; see the notes after the results.", "values": {"anisotropy_constant_MJ_per_m3": 0.71, "anisotropy_energy_meV_per_magnetic_atom": 0.1, "easy_axis": "[1 0 −0.70]", "hard_axis": "b", "direction_is_clear_of_the_k_point_error": true, "anisotropy_field_T": 1.5, "magnetic_hardness_parameter": 0.77, "bound_on_the_energy_product_kJ_per_m3": 302, "spin_magnetisation_T": 1.23, "orbital_moments_μB": {"spins along [1 0 −0.70]": {"Fe": 0.065, "Ni1": 0.05, "Ni2": 0.066, "Rh1": 0.047, "Rh2": 0.055}, "spins along [0.44 0 1]": {"Fe": 0.061, "Ni1": 0.063, "Ni2": 0.066, "Rh1": 0.048, "Rh2": 0.048}}}, "structure": {"cell": {"a": 11.234, "b": 2.659, "c": 7.804, "beta": 103.02}, "sites": [["Fe", "4i", 0.3412, 0, 0.115], ["Ni", "2a", 0, 0, 0], ["Ni", "4i", 0.3292, 0, 0.4431], ["Rh", "4i", 0.001, 0, 0.6666], ["Rh", "4i", 0.3291, 0, 0.7861]], "relaxed_in": "r²SCAN", "starting_structure": "a calculated one from the Alexandria database"}, "ground_state": {"method": "r²SCAN", "program": "dft", "energy_above_hull_meV_per_atom": 82, "magnetic_order": "ferromagnetic"}, "notes_on_the_results": {"notes": ["Spin–orbit coupling is added to the collinear state by second variation. In r²SCAN the spin moments within atomic spheres are Fe 3.24, Ni1 0.89, Ni2 0.97, Rh1 0.75, Rh2 0.85 μB. The magnetic atoms are taken to be those of Fe, Ni1 and Ni2.", "The easiest direction is [1 0 −0.70]. Spins along [0.44 0 1] cost 0.101 meV per magnetic atom more, and along b, the hardest, 0.319. The barrier between the first two is K = 0.71 MJ/m³, to within about 0.11 from the k-points and how they are summed.", "In meV per magnetic atom, the energy along [0.44 0 1] less that along [1 0 −0.70] is made of +0.072 from spin–orbit coupling in second variation with smearing, +0.032 from removing the smearing and −0.003 from the dipolar fields between the atoms (without a sample's shape). Half the change in each element's spin–orbit energy is Fe +0.041, Ni −0.041, Rh +0.062. That splits what two elements cause together equally between them, and would add up to the first part if second order were exact.", "Orbital moments are means over a site's atoms, projected on orthogonalised (Löwdin) atomic orbitals, in second variation, and positive where parallel to the atom's spin.", "The dipolar part is summed over the spin density of the run without spin–orbit coupling. It leaves out each atom's field on itself, taking an atom to be all the points that lie nearest to it.", "In its projected form, r²SCAN sees the spin density only along the direction that is being tested, so a tilt of the spins away from that direction has no exchange field.", "The finest k-mesh has 10,935 points. The directions' energies are summed on it by tetrahedra, which have no smearing but converge more slowly with the k-mesh. The density, the spin and orbital moments and the elements' shares have a Gaussian smearing of 0.1 eV. The PAW data and the cutoff, of 561 eV, are the defaults of the DFT code.", "The remaining notes are on the crystal's structure and ground state.", "The ground state leaves out spin–orbit coupling, which is strong on Rh, and can change or remove the moments, and with them the order and any gap."]}, "run_times": {"this_property": ["r²SCAN single point (9 atoms, 405 k-points, spin-polarised): 45 s on 8 vCPUs (Intel Xeon).", "NumPy and SciPy, dipolar sum over the spin density: 8 s on 8 vCPUs (Intel Xeon).", "r²SCAN single point with force-theorem magnetic anisotropy, continued from the converged state, 2 runs (9 atoms, 405 k-points, spin-polarised): 6.5 min (3,240-point k-mesh for the non-self-consistent bands) and 15 min (10,935-point k-mesh for the non-self-consistent bands) on 8 vCPUs (Intel Xeon).", "Together these used 2.9 vCPU-hours."]}}